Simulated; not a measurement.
{"formula": "CdAl4As4Se", "space_group": "R3m", "property": "point defect", "of": {"defect": "As on Se's site"}, "method": {"name": "r²SCAN supercell at one k-point, searched from several starting structures in PBEsol, corrected for its size, and set against HSE06's band edges", "program": "VASP 6.6.1, with our DFT code for the band edges and the permittivity, and pydefect 0.10.1 for the correction", "known_error": "This sort of defect wasn't checked systematically, but donors' levels deeper than 0.1 eV were 0.4 eV from measured ones on average, and anion vacancies' 0.6 eV, and localised holes were up to 0.8 eV too deep; formation energies were 0.5 eV off for Schottky and Frenkel pairs, nearly all in halides, and a like calculation of neutral oxygen vacancies was 0.8 eV off."}, "notes": ["Charges from +1 to −1 were calculated, in a supercell of 70 atoms whose images lie 10.7 Å apart. There, at one mean-value k-point, away from Γ, VASP relaxed nine defect structures with PBEsol, and then, with r²SCAN, the best at each charge that the defect held. A relaxation stops, often at its first step in the second functional, once it is predicted to gain under 4 meV more in the first or 8 meV in the second, and that gain is counted. One that runs out of steps may have up to 50 meV left. The size correction (after Kumagai and Oba) uses a static permittivity of 10.2 to 10.5 by axis.", "Only the nearest neighbours are listed, so longer bonds may be left out.", "The remaining notes are on the crystal's structure and ground state.", "The gap in r²SCAN is typically 20 to 30% too narrow, by our tests."], "caution": "Some of these results are doubtful; see the notes after them.", "structure": {"cell": {"a": 4.05, "c": 50.354}, "sites": [["Cd", "3a", 0, 0, 0], ["Al", "3a", 0, 0, 0.1964], ["Al", "3a", 0, 0, 0.4], ["Al", "3a", 0, 0, 0.5944], ["Al", "3a", 0, 0, 0.7982], ["As", "3a", 0, 0, 0.0512], ["As", "3a", 0, 0, 0.2455], ["As", "3a", 0, 0, 0.4491], ["As", "3a", 0, 0, 0.8473], ["Se", "3a", 0, 0, 0.642]], "relaxed_in": "r²SCAN", "starting_structure": "a calculated one, made by putting other elements into a structure from the Materials Project or the Crystallography Open Database and relaxing it with the learned potential PET-OMat"}, "values": {"host_band_gap_eV": 2.24, "stable_charges": [0, -1], "further_charges_may_be_stable": true, "transition_levels": [{"charges": "0/-1", "above_valence_band_eV": 0.72, "below_conduction_band_eV": 1.52}], "formation_energy_with_fermi_level_at_valence_band_top_eV": {"0": 0.77, "-1": 1.5}, "formation_energy_with_fermi_level_in_mid_gap_eV": 0.38, "growth_for_these_energies": {"favours_the_defect": "most", "chemical_potentials_from_elements_at_0_K_eV": {"As": -0.11, "Se": -1.3}, "in_equilibrium_with": ["the phases into which the crystal would decompose, in its place", "solid CdSe from the Materials Project", "solid Cd₃As₂ from the Materials Project", "solid CdAs₂ from the Materials Project"]}, "opposite_growth": {"chemical_potentials_from_elements_at_0_K_eV": {"As": -0.9, "Se": -1.53}, "in_equilibrium_with": ["the phases into which the crystal would decompose, in its place", "elemental Cd", "solid AlAs from the Materials Project", "solid CdSe from the Materials Project", "solid CdAl₂Se₄ from the Materials Project"], "adds_to_formation_energy_eV": 0.56}, "unpaired_electrons": {"0": 1, "-1": 0}}, "ground_state": {"method": "r²SCAN", "program": "our DFT code", "energy_above_hull_meV_per_atom": 11, "magnetic_order": "none"}, "notes_on_the_results": {"notes": ["Aligned by the mean electrostatic potential, HSE06's valence-band top lies 0.24 eV below r²SCAN's, and its conduction-band bottom 0.07 eV above r²SCAN's, whose gap is 1.93 eV with the supercell's settings. Unless it is said below, a deep level stays put while those edges move, so its depth changes by that edge's shift.", "At the level (0/−1) the hole is localised on a single As (one with 1 Al and 3 Cd neighbours), though it is at the point of spreading. Its energy is taken from the orbital that it empties, in the distorted cell with that orbital filled, since r²SCAN would spread it out, and moves with the valence-band top from r²SCAN to HSE06. In our tests holes that spread this far over their neighbours came out 0.2 to 0.3 eV too deep in a cell of the usual size. It isn't known whether the defect can turn positive, since no starting structure put a second hole into the first one's distortion.", "At a charge of −1, it has 1 Al at 2.36 Å and 3 Cd at 2.54 Å, where Se had 1 Al at 2.40 Å and 3 Cd at 2.65 Å. At a charge of 0 the defect has the localised hole. 38% of its orbital is on one As, with 20% in all on two Se and 14% in all on two Cd nearby. The As's bond to Al, of 2.36 Å, lengthens by 0.04 Å, and its 3 bonds to Cd, of 2.54 Å, lengthen by between 0.03 and 0.09 Å.", "These energies put the crystal 11 meV per atom above its competing phases of other formulas, which is within the functional's error, so it is taken as level with them, which narrows the chemical potentials' range or fixes them.", "The following capture's numbers are only for information, and aren't settled, since the carrier is loosely trapped, and in GaN such a one's emission came out 0.8 eV too low. At a charge of 0 the defect can capture an electron from the conduction-band bottom, which frees 1.52 eV. The atoms then move, by 4.1 amu^½ Å in mass-weighted distance, and give 0.25 eV to phonons, so the emission peaks at 1.27 eV. Of that relaxation, 0.05 eV is the correction for the cell's size, mostly for the ions' polarisation beyond it. The motion and its forces are only those within the cell. By the forces that set off that motion, the phonons' mean energy is 24 meV, and so the Huang–Rhys factor is 10. That makes the band 0.18 eV wide at half its height in the cold, and 0.28 eV at 300 K. The two states' parabolas cross 1.6 eV up, which is the classical barrier to capture without light. Any error in HSE06's gap passes into these energies.", "With the Fermi level less than 0.74 eV below the conduction-band bottom its energy is below zero, so it would form until it had pushed the Fermi level back."]}, "run_times": {"this_property": ["Our DFT code, r²SCAN single point (10 atoms, 49 k-points): 10 s on 4 vCPUs (AMD EPYC).", "Our DFT code, HSE06 single point with band energies (10 atoms, 49 k-points, bands at 1 k-point): 46 s on 16 vCPUs (AMD EPYC).", "Our DFT code, r²SCAN single point with band energies (10 atoms, 100 k-points, bands at 4 k-points): 12 s on 4 vCPUs (AMD EPYC).", "Our DFT code, r²SCAN DFPT Γ-point phonons, permittivity and Born charges with their ground state (10 atoms, 100 k-points, 675-point k-mesh for the density and further k-points of its own for the field's response): 54 s on 16 vCPUs (AMD EPYC).", "pydefect, finite-size charge corrections, 13 runs: 2 to 3 s each on 4 vCPUs, summing to 34 s.", "Its runs, timed or not, include those on the perfect crystal, and any on an element, but not those behind its hull of competing phases."]}}